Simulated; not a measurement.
{"formula": "YH3", "space_group": "P6_3cm", "property": "spin–orbit splittings at the band edges", "method": {"name": "r²SCAN with spin–orbit coupling", "program": "dft", "known_error": "In our tests on 11 semiconductors with no atom heavier than tellurium, r²SCAN's split-off energies were typically 5% under the measured ones (in Carrier and Wei, arXiv:cond-mat/0403409), while its gaps are usually too narrow, and its spin splittings have had only one test against measurement (Sakano et al., arXiv:1205.3005)."}, "notes": ["The bands, and so the gap, were made self-consistent with spin–orbit coupling, with no atom moved."], "caution": "The crystal's structure or ground state is in some doubt; see the notes after the results.", "values": {"r²SCAN_gap_without_the_coupling_eV": 0.14, "r²SCAN_gap_with_the_coupling_eV": 0.14, "valence_top_at": "Γ", "conduction_bottom_at": "Γ", "valence_spin_splitting_meV": 0, "valence_spin_splitting_coefficient_α_eV_Å": "under 0.05", "conduction_spin_splitting_meV": 0, "conduction_spin_splitting_coefficient_α_eV_Å": "under 0.05"}, "measured": ["Measured on YH3 (P63cm): optical gap 2.66 eV (at room temperature, by optical transmission, on an epitaxial film)."], "structure": {"cell": {"a": 6.331, "c": 6.607}, "sites": [["Y", "6c", 0.3292, 0, 0], ["H", "2a", 0, 0, 0.0651], ["H", "4b", "1/3", "2/3", 0.4545], ["H", "6c", 0.3001, 0, 0.3403], ["H", "6c", 0.3571, 0, 0.6586]], "relaxed_in": "r²SCAN", "starting_structure": "a calculated one from the Materials Project"}, "ground_state": {"method": "r²SCAN", "program": "dft", "energy_above_hull_meV_per_atom": 0, "magnetic_order": "none"}, "notes_on_the_results": {"notes": ["Without the coupling, neither edge is a threefold level that lies clear of the other bands, so no split-off energy is given.", "Spins at the valence edge: the band's two branches lie within 1 meV of each other. Near Γ they have no splitting that is linear in k, or one with a coefficient under 0.05 eV Å.", "Spins at the conduction edge: the band's two branches lie within 1 meV of each other. Near Γ they have no splitting that is linear in k, or one with a coefficient under 0.05 eV Å. The fit gives about 0.025, which is too small to be resolved here.", "The remaining notes are on the crystal's structure and ground state.", "In r²SCAN, a gap as narrow as this crystal's is often half the real one, or less."]}, "run_times": {"this_property": ["r²SCAN+SOC single point with band energies (24 atoms, 100 k-points, with a search for the band edges over many further k-points): 28 s on 16 vCPUs (AMD EPYC)."]}}